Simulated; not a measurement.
{"formula": "TaFe3B2", "space_group": "P6/mmm", "property": "magnetocrystalline anisotropy and orbital moments", "method": {"name": "r²SCAN with spin–orbit coupling, in the projected form, by second variation, summed by tetrahedra, without the spins' canting", "program": "dft", "known_error": "On 20 ferromagnetic metals in our tests, given their measured structures and orders, it had the measured easy direction for 16 and the anisotropy constant within a factor of two for 10, but another order can reverse its sign. r²SCAN has no unique form for spins that can tilt. On 60 random magnets with small cells, in the DFT code but with smearing, older PAW data and coarser k-meshes, the spin–orbit part in its multicollinear form, which we trust less, differed from the projected form's by a median of 21%, and had the other sign for 6."}, "notes": ["With so heavy an element, second variation can be a third off a self-consistent result.", "The anisotropy is for 0 K, and includes the dipolar energy. We haven't tested the orbital moments against measurements.", "The remaining notes are on the crystal's structure and ground state.", "r²SCAN puts the magnetic metals Cr, Fe and Co too low in energy beside many of their compounds, so one that has been made can seem unstable, most of all where that element is among its competing phases.", "r²SCAN can give a metal moments that are too large, or that the real one lacks, and can choose the wrong order."], "caution": "The crystal's structure or ground state is in some doubt; see the notes after the results.", "values": {"anisotropy_constant_MJ_per_m3": -2.84, "anisotropy_energy_meV_per_magnetic_atom": -0.36, "easy_plane_at_right_angles_to": "c", "direction_is_clear_of_the_k_point_error": true, "orbital_moments_μB": {"spins along c": {"Fe": 0.06}, "spins along a": {"Fe": 0.062}}}, "structure": {"cell": {"a": 4.696, "c": 3.209}, "sites": [["Ta", "1a", 0, 0, 0], ["Fe", "3g", 0.5, 0, 0.5], ["B", "2c", "1/3", "2/3", 0]], "relaxed_in": "r²SCAN", "starting_structure": "a calculated one from the Alexandria database"}, "ground_state": {"method": "r²SCAN", "program": "dft", "energy_above_hull_meV_per_atom": 248, "magnetic_order": "antiferromagnetic", "kind_of_order_is_decided_in_this_method": false}, "notes_on_the_results": {"notes": ["In the calculated order, spins are parallel out to 2.35 Å, and opposed in all of the Fe–Fe pairs at 3.21 Å and in all at 3.98 Å. The real crystal's pattern can be another.", "Spin–orbit coupling is added to the collinear state by second variation. In r²SCAN the spin moments within atomic spheres are Fe ±1.87 μB.", "The spins lie in the plane at right angles to c. Along c they cost 0.362 meV per magnetic atom more, so K = −2.84 MJ/m³, to within about 0.04 from the k-points and how they are summed.", "In meV per magnetic atom, the energy along a less that along c is made of −0.275 from spin–orbit coupling in second variation with smearing, −0.005 from removing the smearing and −0.082 from the dipolar fields between the atoms (without a sample's shape). Half the change in each element's spin–orbit energy is Ta −0.334, Fe +0.047, B +0.000. That splits what two elements cause together equally between them, and would add up to the first part if second order were exact.", "Orbital moments are means over a site's atoms, projected on orthogonalised (Löwdin) atomic orbitals, in second variation, and positive where parallel to the atom's spin.", "The dipolar part is summed over the spin density of the run without spin–orbit coupling. It leaves out each atom's field on itself, taking an atom to be all the points that lie nearest to it.", "In its projected form, r²SCAN sees the spin density only along the direction that is being tested, so a tilt of the spins away from that direction has no exchange field. Symmetry lets the spins cant when they lie along some of these directions. The projected form leaves out the energy of that canting, which can exceed the whole anisotropy, and reverse its sign.", "The finest k-mesh has 3,072 points. The directions' energies are summed on it by tetrahedra, which have no smearing but converge more slowly with the k-mesh. The density, the spin and orbital moments and the elements' shares have a Gaussian smearing of 0.1 eV. The PAW data and the cutoff, of 561 eV, are the defaults of the DFT code.", "The remaining notes are on the crystal's structure and ground state.", "The crystal's relaxation moved far from the starting structure.", "The magnetic order is undecided, since the lowest states are too close to rank with confidence."]}, "run_times": {"this_property": ["r²SCAN single point (12 atoms, 384 k-points, spin-polarised): 56 s on 4 vCPUs (Intel Xeon).", "NumPy and SciPy, dipolar sum over the spin density: 15 s on 4 vCPUs (Intel Xeon).", "r²SCAN single point with force-theorem magnetic anisotropy, continued from the converged state (12 atoms, 384 k-points, 3,072-point k-mesh for the non-self-consistent bands, spin-polarised): 9.4 min on 4 vCPUs (Intel Xeon).", "Together these used 42 vCPU-minutes."]}}